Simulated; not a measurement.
{"series": "H beside Si on the Ga site of GaN in a stack of Si₃N₄ on the polar faces of GaN, by its depth at interface 1, the Ga face, (0001), of GaN under Si₃N₄", "what_changes": "its depth, and with it the local bonds and strain, which differ from site to site", "about": "These values are gathered from the members' own records, and the series may have further members that aren't given here. A pair of members is compared in the methods that have both. The methods disagree on it if two put it in opposite orders, each by more than any stated margin, and it's otherwise too close to tell if one is within that margin. Signs are counted likewise. A percentage is null where the mean size is within the margin. Agreement between methods doesn't show that they're right.", "quantities": [{"quantity": "the binding energy against the free atoms or radicals, in eV, with the Fermi level at mid-gap in GaN", "methods_and_checks": ["Plane-wave PAW DFT, with waves that fade out about a cutoff of 510 eV and end at 561, the one k-point (¼, ¼, ¼) and 0.01 eV of Gaussian smearing. The meta-GGA r²SCAN and the screened hybrid HSE06 each relaxed all the atoms, at a fixed lattice. The learned potential PET-MAD proposed the forms. Each defect is in its lowest held charge, and a group such as OH is whole unless a note says otherwise. A layer's band edges are calculated apart, in the same functional on a k-mesh, and lined up by the potential at its inner atoms. They are the bulk material's, and lack a thin layer's confinement, though a monolayer's are those of the lone sheet. A crystal's have r²SCAN's shift from spin–orbit coupling, which nothing else has, and a glass's lie in the tails of its bands. Against 10 measured activation energies of H₂'s reaction with dangling bonds and of the H's loss, with zero-point terms, HSE06 was 0.35 eV off on average (16% of their size). That missed our marks, but beat predicting no change between like cases. The others' mean misses were: HISS 0.36 eV (17%), r²SCAN 0.39 eV (18%). At the Si and Ge of a channel, its barriers counted from H₂ in the gas were on average 0.33 eV too low (21%), and its energies to free an H atom 0.48 eV too high (18%). Some of the measured barriers count from H₂ dissolved in the oxide, which could move that first error by 0.1 eV (6%) either way. Those are all in Si, SiGe, SiC or SiO₂, and no other material's, passivant's or step's energy was checked. r²SCAN's anharmonic X–H stretches were on average 2.6% from 12 measured ones, some of them on free surfaces. That failed our check, as it did no better between like cases than predicting no change. Against 10 measured levels of dangling bonds at Si and SiC under SiO₂, HSE06 was 0.58 eV off on average (28% of the gap). That failed our check, as it did no better between like cases than predicting no change. On Si its +1/0 levels were on average 0.31 eV too low (28%), and its 0/−1 levels 0.13 eV too high (12%). On SiC those of a C adatom over a second-layer C, which may not be the measured centre, were 2.01 eV too high (62%). On the hollow site, which was tried afterwards, its +1/0 level was 0.43 eV too low (13%), and its 0/−1 level 0.92 eV too high (28%). Against 46 measured levels of main-group defects in bulk crystals, placed in the middle of such stacks' channels, HSE06 gave a value for 43, and was 0.13 eV off on average (7% of the gap). That missed our marks, but beat predicting no change between like cases. Against 24 measured levels of transition metals placed likewise, HSE06 was 0.18 eV off on average (13% of the gap). That passed our check. Against 9 measured levels in insulators, which are less surely assigned, HSE06 gave a value for 7, and was 0.54 eV off on average (8% of the insulator's calculated gap), mostly too low. That missed our marks, but beat predicting no change between like cases. Against 36 measured valence offsets at insulators, HSE06 was 0.73 eV off on average (36% of their size), mostly too low. That missed our marks, but beat predicting no change between like cases. HSE06's isotropic hyperfine couplings were a median of 22% from 9 measured ones. That missed our marks, but beat predicting no change between like cases. For Si₃N₄ on the polar faces of GaN, the HSE06 barrier for holes from amorphous Si₃N₄ into GaN, at its (0001) face, is 0.10 eV (23%) over the median of 4 laboratories' measurements, which span 1.6 eV. For Si₃N₄ on the polar faces of GaN, the HSE06 barrier for holes from GaN into amorphous Si₃N₄, at its (000-1) face, is 0.51 eV (11% of the latter layer's calculated gap) under the median of 2 laboratories' measurements. At the nitride's K centre (a dangling bond on Si with three N behind it), HSE06 had the neutral's spin on that Si, as measured, at 6 of 6 sites, and the measured negative U at 2 of 6 sites (with no value at 1). The mean of its two levels was 1.22 eV too low (27% of the gap). This is no independent check. "], "members": [{"member": "at a depth of 0.8 Å (Ga149, which was bonded to four N)", "note": "At mid-gap HSE06 has the charge +1 when bare, and +2 with the passivant. ", "HSE06": 3.16, "HISS": 3.17, "r²SCAN": 3.04}, {"member": "at a depth of 3.3 Å (Ga120, which was bonded to four N)", "note": "At mid-gap HSE06 has the charge +1 when bare, and +2 with the passivant. In HSE06's charge +2 and +1 the passivant isn't bonded to Si293, as it is in the rest. A level between the two sorts moves the passivant, which may have a barrier.", "HSE06": 1.74, "HISS": 1.82, "r²SCAN": 1.62}, {"member": "at a depth of 5.9 Å (Ga89, which was bonded to four N)", "note": "At mid-gap HSE06 has the charge +1 when bare, and +2 with the passivant. In HSE06's charge +2 and +1 the passivant isn't bonded to Si293, as it is in the rest. A level between the two sorts moves the passivant, which may have a barrier.", "HSE06": 1.18, "HISS": 1.16, "r²SCAN": 1.09}], "agreement": {"margin": 0.05, "all methods": {"on_each_member's_sign": {"agree": 3, "disagree": 0}, "on_each_pair's_order": {"agree": 3, "disagree": 0}}, "HISS against HSE06": {"on_each_member's_sign": {"agree": 3, "disagree": 0}, "on_each_pair's_order": {"agree": 3, "disagree": 0}, "mean_difference": 0.0233, "mean_absolute_difference_as_percent_of_the_mean_size": 1.8, "mean_absolute_difference_in_changes_between_members_as_percent_of_their_mean_size": 5.1}, "r²SCAN against HSE06": {"on_each_member's_sign": {"agree": 3, "disagree": 0}, "on_each_pair's_order": {"agree": 3, "disagree": 0}, "mean_difference": -0.11, "mean_absolute_difference_as_percent_of_the_mean_size": 5.4, "mean_absolute_difference_in_changes_between_members_as_percent_of_their_mean_size": 1.5}}}, {"quantity": "the energy that passivation takes up, in eV, with atoms exchanged with their elements and the Fermi level at mid-gap in GaN", "methods_and_checks": ["Plane-wave PAW DFT, with waves that fade out about a cutoff of 510 eV and end at 561, the one k-point (¼, ¼, ¼) and 0.01 eV of Gaussian smearing. The meta-GGA r²SCAN and the screened hybrid HSE06 each relaxed all the atoms, at a fixed lattice. The learned potential PET-MAD proposed the forms. Each defect is in its lowest held charge, and a group such as OH is whole unless a note says otherwise. A layer's band edges are calculated apart, in the same functional on a k-mesh, and lined up by the potential at its inner atoms. They are the bulk material's, and lack a thin layer's confinement, though a monolayer's are those of the lone sheet. A crystal's have r²SCAN's shift from spin–orbit coupling, which nothing else has, and a glass's lie in the tails of its bands. Against 10 measured activation energies of H₂'s reaction with dangling bonds and of the H's loss, with zero-point terms, HSE06 was 0.35 eV off on average (16% of their size). That missed our marks, but beat predicting no change between like cases. The others' mean misses were: HISS 0.36 eV (17%), r²SCAN 0.39 eV (18%). At the Si and Ge of a channel, its barriers counted from H₂ in the gas were on average 0.33 eV too low (21%), and its energies to free an H atom 0.48 eV too high (18%). Some of the measured barriers count from H₂ dissolved in the oxide, which could move that first error by 0.1 eV (6%) either way. Those are all in Si, SiGe, SiC or SiO₂, and no other material's, passivant's or step's energy was checked. r²SCAN's anharmonic X–H stretches were on average 2.6% from 12 measured ones, some of them on free surfaces. That failed our check, as it did no better between like cases than predicting no change. Against 10 measured levels of dangling bonds at Si and SiC under SiO₂, HSE06 was 0.58 eV off on average (28% of the gap). That failed our check, as it did no better between like cases than predicting no change. On Si its +1/0 levels were on average 0.31 eV too low (28%), and its 0/−1 levels 0.13 eV too high (12%). On SiC those of a C adatom over a second-layer C, which may not be the measured centre, were 2.01 eV too high (62%). On the hollow site, which was tried afterwards, its +1/0 level was 0.43 eV too low (13%), and its 0/−1 level 0.92 eV too high (28%). Against 46 measured levels of main-group defects in bulk crystals, placed in the middle of such stacks' channels, HSE06 gave a value for 43, and was 0.13 eV off on average (7% of the gap). That missed our marks, but beat predicting no change between like cases. Against 24 measured levels of transition metals placed likewise, HSE06 was 0.18 eV off on average (13% of the gap). That passed our check. Against 9 measured levels in insulators, which are less surely assigned, HSE06 gave a value for 7, and was 0.54 eV off on average (8% of the insulator's calculated gap), mostly too low. That missed our marks, but beat predicting no change between like cases. Against 36 measured valence offsets at insulators, HSE06 was 0.73 eV off on average (36% of their size), mostly too low. That missed our marks, but beat predicting no change between like cases. HSE06's isotropic hyperfine couplings were a median of 22% from 9 measured ones. That missed our marks, but beat predicting no change between like cases. For Si₃N₄ on the polar faces of GaN, the HSE06 barrier for holes from amorphous Si₃N₄ into GaN, at its (0001) face, is 0.10 eV (23%) over the median of 4 laboratories' measurements, which span 1.6 eV. For Si₃N₄ on the polar faces of GaN, the HSE06 barrier for holes from GaN into amorphous Si₃N₄, at its (000-1) face, is 0.51 eV (11% of the latter layer's calculated gap) under the median of 2 laboratories' measurements. At the nitride's K centre (a dangling bond on Si with three N behind it), HSE06 had the neutral's spin on that Si, as measured, at 6 of 6 sites, and the measured negative U at 2 of 6 sites (with no value at 1). The mean of its two levels was 1.22 eV too low (27% of the gap). This is no independent check. "], "members": [{"member": "at a depth of 0.8 Å (Ga149, which was bonded to four N)", "note": "At mid-gap HSE06 has the charge +1 when bare, and +2 with the passivant. ", "HSE06": -0.9, "HISS": -0.91, "r²SCAN": -0.7}, {"member": "at a depth of 3.3 Å (Ga120, which was bonded to four N)", "note": "At mid-gap HSE06 has the charge +1 when bare, and +2 with the passivant. In HSE06's charge +2 and +1 the passivant isn't bonded to Si293, as it is in the rest. A level between the two sorts moves the passivant, which may have a barrier.", "HSE06": 0.53, "HISS": 0.44, "r²SCAN": 0.71}, {"member": "at a depth of 5.9 Å (Ga89, which was bonded to four N)", "note": "At mid-gap HSE06 has the charge +1 when bare, and +2 with the passivant. In HSE06's charge +2 and +1 the passivant isn't bonded to Si293, as it is in the rest. A level between the two sorts moves the passivant, which may have a barrier.", "HSE06": 1.08, "HISS": 1.1, "r²SCAN": 1.25}], "agreement": {"margin": 0.05, "all methods": {"on_each_member's_sign": {"agree": 3, "disagree": 0}, "on_each_pair's_order": {"agree": 3, "disagree": 0}}, "HISS against HSE06": {"on_each_member's_sign": {"agree": 3, "disagree": 0}, "on_each_pair's_order": {"agree": 3, "disagree": 0}, "mean_difference": -0.0267, "mean_absolute_difference_as_percent_of_the_mean_size": 4.8, "mean_absolute_difference_in_changes_between_members_as_percent_of_their_mean_size": 5.6}, "r²SCAN against HSE06": {"on_each_member's_sign": {"agree": 3, "disagree": 0}, "on_each_pair's_order": {"agree": 3, "disagree": 0}, "mean_difference": 0.183, "mean_absolute_difference_as_percent_of_the_mean_size": 21.9, "mean_absolute_difference_in_changes_between_members_as_percent_of_their_mean_size": 1.5}}}, {"quantity": "the level +2/+1 with the passivant, in eV over the valence edge of GaN", "methods_and_checks": ["Plane-wave PAW DFT, with waves that fade out about a cutoff of 510 eV and end at 561, the one k-point (¼, ¼, ¼) and 0.01 eV of Gaussian smearing. The meta-GGA r²SCAN and the screened hybrid HSE06 each relaxed all the atoms, at a fixed lattice. The learned potential PET-MAD proposed the forms. Each defect is in its lowest held charge, and a group such as OH is whole unless a note says otherwise. A layer's band edges are calculated apart, in the same functional on a k-mesh, and lined up by the potential at its inner atoms. They are the bulk material's, and lack a thin layer's confinement, though a monolayer's are those of the lone sheet. A crystal's have r²SCAN's shift from spin–orbit coupling, which nothing else has, and a glass's lie in the tails of its bands. Against 10 measured activation energies of H₂'s reaction with dangling bonds and of the H's loss, with zero-point terms, HSE06 was 0.35 eV off on average (16% of their size). That missed our marks, but beat predicting no change between like cases. The others' mean misses were: HISS 0.36 eV (17%), r²SCAN 0.39 eV (18%). At the Si and Ge of a channel, its barriers counted from H₂ in the gas were on average 0.33 eV too low (21%), and its energies to free an H atom 0.48 eV too high (18%). Some of the measured barriers count from H₂ dissolved in the oxide, which could move that first error by 0.1 eV (6%) either way. Those are all in Si, SiGe, SiC or SiO₂, and no other material's, passivant's or step's energy was checked. r²SCAN's anharmonic X–H stretches were on average 2.6% from 12 measured ones, some of them on free surfaces. That failed our check, as it did no better between like cases than predicting no change. Against 10 measured levels of dangling bonds at Si and SiC under SiO₂, HSE06 was 0.58 eV off on average (28% of the gap). That failed our check, as it did no better between like cases than predicting no change. On Si its +1/0 levels were on average 0.31 eV too low (28%), and its 0/−1 levels 0.13 eV too high (12%). On SiC those of a C adatom over a second-layer C, which may not be the measured centre, were 2.01 eV too high (62%). On the hollow site, which was tried afterwards, its +1/0 level was 0.43 eV too low (13%), and its 0/−1 level 0.92 eV too high (28%). Against 46 measured levels of main-group defects in bulk crystals, placed in the middle of such stacks' channels, HSE06 gave a value for 43, and was 0.13 eV off on average (7% of the gap). That missed our marks, but beat predicting no change between like cases. Against 24 measured levels of transition metals placed likewise, HSE06 was 0.18 eV off on average (13% of the gap). That passed our check. Against 9 measured levels in insulators, which are less surely assigned, HSE06 gave a value for 7, and was 0.54 eV off on average (8% of the insulator's calculated gap), mostly too low. That missed our marks, but beat predicting no change between like cases. Against 36 measured valence offsets at insulators, HSE06 was 0.73 eV off on average (36% of their size), mostly too low. That missed our marks, but beat predicting no change between like cases. HSE06's isotropic hyperfine couplings were a median of 22% from 9 measured ones. That missed our marks, but beat predicting no change between like cases. For Si₃N₄ on the polar faces of GaN, the HSE06 barrier for holes from amorphous Si₃N₄ into GaN, at its (0001) face, is 0.10 eV (23%) over the median of 4 laboratories' measurements, which span 1.6 eV. For Si₃N₄ on the polar faces of GaN, the HSE06 barrier for holes from GaN into amorphous Si₃N₄, at its (000-1) face, is 0.51 eV (11% of the latter layer's calculated gap) under the median of 2 laboratories' measurements. At the nitride's K centre (a dangling bond on Si with three N behind it), HSE06 had the neutral's spin on that Si, as measured, at 6 of 6 sites, and the measured negative U at 2 of 6 sites (with no value at 1). The mean of its two levels was 1.22 eV too low (27% of the gap). This is no independent check. "], "members": [{"member": "at a depth of 0.8 Å (Ga149, which was bonded to four N)", "note": "In HSE06 these two charges are never the lowest together. ", "HSE06": 3.93, "HISS": 4.39, "TASK": 3.66, "r²SCAN": 3.29}, {"member": "at a depth of 3.3 Å (Ga120, which was bonded to four N)", "note": "In HSE06's charge +2 and +1 the passivant isn't bonded to Si293, as it is in the rest. A level between the two sorts moves the passivant, which may have a barrier.", "HSE06": 2.51, "HISS": 2.95, "TASK": 2.12, "r²SCAN": 1.87}, {"member": "at a depth of 5.9 Å (Ga89, which was bonded to four N)", "note": "In HSE06 these two charges are never the lowest together. In HSE06's charge +2 and +1 the passivant isn't bonded to Si293, as it is in the rest. A level between the two sorts moves the passivant, which may have a barrier.", "HSE06": 2.81, "HISS": 3.26, "TASK": 2.48, "r²SCAN": 2.16}], "agreement": {"margin": 0.05, "HISS against HSE06": {"on_each_member's_sign": {"agree": 3, "disagree": 0}, "on_each_pair's_order": {"agree": 3, "disagree": 0}, "mean_difference": 0.45, "mean_absolute_difference_as_percent_of_the_mean_size": 14.6, "mean_absolute_difference_in_changes_between_members_as_percent_of_their_mean_size": 1.4}, "TASK against HSE06": {"on_each_member's_sign": {"agree": 3, "disagree": 0}, "on_each_pair's_order": {"agree": 3, "disagree": 0}, "mean_difference": -0.33, "mean_absolute_difference_as_percent_of_the_mean_size": 10.7, "mean_absolute_difference_in_changes_between_members_as_percent_of_their_mean_size": 8.5}, "r²SCAN against HSE06": {"on_each_member's_sign": {"agree": 3, "disagree": 0}, "on_each_pair's_order": {"agree": 3, "disagree": 0}, "mean_difference": -0.643, "mean_absolute_difference_as_percent_of_the_mean_size": 20.9, "mean_absolute_difference_in_changes_between_members_as_percent_of_their_mean_size": 0.7}}}, {"quantity": "the level +2/0 with the passivant, in eV over the valence edge of GaN", "methods_and_checks": ["Plane-wave PAW DFT, with waves that fade out about a cutoff of 510 eV and end at 561, the one k-point (¼, ¼, ¼) and 0.01 eV of Gaussian smearing. The meta-GGA r²SCAN and the screened hybrid HSE06 each relaxed all the atoms, at a fixed lattice. The learned potential PET-MAD proposed the forms. Each defect is in its lowest held charge, and a group such as OH is whole unless a note says otherwise. A layer's band edges are calculated apart, in the same functional on a k-mesh, and lined up by the potential at its inner atoms. They are the bulk material's, and lack a thin layer's confinement, though a monolayer's are those of the lone sheet. A crystal's have r²SCAN's shift from spin–orbit coupling, which nothing else has, and a glass's lie in the tails of its bands. Against 10 measured activation energies of H₂'s reaction with dangling bonds and of the H's loss, with zero-point terms, HSE06 was 0.35 eV off on average (16% of their size). That missed our marks, but beat predicting no change between like cases. The others' mean misses were: HISS 0.36 eV (17%), r²SCAN 0.39 eV (18%). At the Si and Ge of a channel, its barriers counted from H₂ in the gas were on average 0.33 eV too low (21%), and its energies to free an H atom 0.48 eV too high (18%). Some of the measured barriers count from H₂ dissolved in the oxide, which could move that first error by 0.1 eV (6%) either way. Those are all in Si, SiGe, SiC or SiO₂, and no other material's, passivant's or step's energy was checked. r²SCAN's anharmonic X–H stretches were on average 2.6% from 12 measured ones, some of them on free surfaces. That failed our check, as it did no better between like cases than predicting no change. Against 10 measured levels of dangling bonds at Si and SiC under SiO₂, HSE06 was 0.58 eV off on average (28% of the gap). That failed our check, as it did no better between like cases than predicting no change. On Si its +1/0 levels were on average 0.31 eV too low (28%), and its 0/−1 levels 0.13 eV too high (12%). On SiC those of a C adatom over a second-layer C, which may not be the measured centre, were 2.01 eV too high (62%). On the hollow site, which was tried afterwards, its +1/0 level was 0.43 eV too low (13%), and its 0/−1 level 0.92 eV too high (28%). Against 46 measured levels of main-group defects in bulk crystals, placed in the middle of such stacks' channels, HSE06 gave a value for 43, and was 0.13 eV off on average (7% of the gap). That missed our marks, but beat predicting no change between like cases. Against 24 measured levels of transition metals placed likewise, HSE06 was 0.18 eV off on average (13% of the gap). That passed our check. Against 9 measured levels in insulators, which are less surely assigned, HSE06 gave a value for 7, and was 0.54 eV off on average (8% of the insulator's calculated gap), mostly too low. That missed our marks, but beat predicting no change between like cases. Against 36 measured valence offsets at insulators, HSE06 was 0.73 eV off on average (36% of their size), mostly too low. That missed our marks, but beat predicting no change between like cases. HSE06's isotropic hyperfine couplings were a median of 22% from 9 measured ones. That missed our marks, but beat predicting no change between like cases. For Si₃N₄ on the polar faces of GaN, the HSE06 barrier for holes from amorphous Si₃N₄ into GaN, at its (0001) face, is 0.10 eV (23%) over the median of 4 laboratories' measurements, which span 1.6 eV. For Si₃N₄ on the polar faces of GaN, the HSE06 barrier for holes from GaN into amorphous Si₃N₄, at its (000-1) face, is 0.51 eV (11% of the latter layer's calculated gap) under the median of 2 laboratories' measurements. At the nitride's K centre (a dangling bond on Si with three N behind it), HSE06 had the neutral's spin on that Si, as measured, at 6 of 6 sites, and the measured negative U at 2 of 6 sites (with no value at 1). The mean of its two levels was 1.22 eV too low (27% of the gap). This is no independent check. "], "members": [{"member": "at a depth of 0.8 Å (Ga149, which was bonded to four N)", "HSE06": 2.73, "HISS": 3.16, "TASK": 2.19, "r²SCAN": 2.1}, {"member": "at a depth of 5.9 Å (Ga89, which was bonded to four N)", "note": "In HSE06's charge +2 and +1 the passivant isn't bonded to Si293, as it is in the rest. A level between the two sorts moves the passivant, which may have a barrier.", "HSE06": 2.43, "HISS": 2.88, "TASK": 1.98, "r²SCAN": 1.84}], "agreement": {"margin": 0.05, "HISS against HSE06": {"on_each_member's_sign": {"agree": 2, "disagree": 0}, "on_each_pair's_order": {"agree": 1, "disagree": 0}, "mean_difference": 0.44, "mean_absolute_difference_as_percent_of_the_mean_size": 17.1, "mean_absolute_difference_in_changes_between_members_as_percent_of_their_mean_size": 6.7}, "TASK against HSE06": {"on_each_member's_sign": {"agree": 2, "disagree": 0}, "on_each_pair's_order": {"agree": 1, "disagree": 0}, "mean_difference": -0.495, "mean_absolute_difference_as_percent_of_the_mean_size": 19.2, "mean_absolute_difference_in_changes_between_members_as_percent_of_their_mean_size": 30.0}, "r²SCAN against HSE06": {"on_each_member's_sign": {"agree": 2, "disagree": 0}, "on_each_pair's_order": {"agree": 1, "disagree": 0}, "mean_difference": -0.61, "mean_absolute_difference_as_percent_of_the_mean_size": 23.6, "mean_absolute_difference_in_changes_between_members_as_percent_of_their_mean_size": 13.3}}}, {"quantity": "the level +1/0 with the passivant, in eV over the valence edge of GaN", "methods_and_checks": ["Plane-wave PAW DFT, with waves that fade out about a cutoff of 510 eV and end at 561, the one k-point (¼, ¼, ¼) and 0.01 eV of Gaussian smearing. The meta-GGA r²SCAN and the screened hybrid HSE06 each relaxed all the atoms, at a fixed lattice. The learned potential PET-MAD proposed the forms. Each defect is in its lowest held charge, and a group such as OH is whole unless a note says otherwise. A layer's band edges are calculated apart, in the same functional on a k-mesh, and lined up by the potential at its inner atoms. They are the bulk material's, and lack a thin layer's confinement, though a monolayer's are those of the lone sheet. A crystal's have r²SCAN's shift from spin–orbit coupling, which nothing else has, and a glass's lie in the tails of its bands. Against 10 measured activation energies of H₂'s reaction with dangling bonds and of the H's loss, with zero-point terms, HSE06 was 0.35 eV off on average (16% of their size). That missed our marks, but beat predicting no change between like cases. The others' mean misses were: HISS 0.36 eV (17%), r²SCAN 0.39 eV (18%). At the Si and Ge of a channel, its barriers counted from H₂ in the gas were on average 0.33 eV too low (21%), and its energies to free an H atom 0.48 eV too high (18%). Some of the measured barriers count from H₂ dissolved in the oxide, which could move that first error by 0.1 eV (6%) either way. Those are all in Si, SiGe, SiC or SiO₂, and no other material's, passivant's or step's energy was checked. r²SCAN's anharmonic X–H stretches were on average 2.6% from 12 measured ones, some of them on free surfaces. That failed our check, as it did no better between like cases than predicting no change. Against 10 measured levels of dangling bonds at Si and SiC under SiO₂, HSE06 was 0.58 eV off on average (28% of the gap). That failed our check, as it did no better between like cases than predicting no change. On Si its +1/0 levels were on average 0.31 eV too low (28%), and its 0/−1 levels 0.13 eV too high (12%). On SiC those of a C adatom over a second-layer C, which may not be the measured centre, were 2.01 eV too high (62%). On the hollow site, which was tried afterwards, its +1/0 level was 0.43 eV too low (13%), and its 0/−1 level 0.92 eV too high (28%). Against 46 measured levels of main-group defects in bulk crystals, placed in the middle of such stacks' channels, HSE06 gave a value for 43, and was 0.13 eV off on average (7% of the gap). That missed our marks, but beat predicting no change between like cases. Against 24 measured levels of transition metals placed likewise, HSE06 was 0.18 eV off on average (13% of the gap). That passed our check. Against 9 measured levels in insulators, which are less surely assigned, HSE06 gave a value for 7, and was 0.54 eV off on average (8% of the insulator's calculated gap), mostly too low. That missed our marks, but beat predicting no change between like cases. Against 36 measured valence offsets at insulators, HSE06 was 0.73 eV off on average (36% of their size), mostly too low. That missed our marks, but beat predicting no change between like cases. HSE06's isotropic hyperfine couplings were a median of 22% from 9 measured ones. That missed our marks, but beat predicting no change between like cases. For Si₃N₄ on the polar faces of GaN, the HSE06 barrier for holes from amorphous Si₃N₄ into GaN, at its (0001) face, is 0.10 eV (23%) over the median of 4 laboratories' measurements, which span 1.6 eV. For Si₃N₄ on the polar faces of GaN, the HSE06 barrier for holes from GaN into amorphous Si₃N₄, at its (000-1) face, is 0.51 eV (11% of the latter layer's calculated gap) under the median of 2 laboratories' measurements. At the nitride's K centre (a dangling bond on Si with three N behind it), HSE06 had the neutral's spin on that Si, as measured, at 6 of 6 sites, and the measured negative U at 2 of 6 sites (with no value at 1). The mean of its two levels was 1.22 eV too low (27% of the gap). This is no independent check. "], "members": [{"member": "at a depth of 0.8 Å (Ga149, which was bonded to four N)", "note": "In HSE06 these two charges are never the lowest together. ", "HSE06": 1.52, "HISS": 1.92, "TASK": 0.72, "r²SCAN": 0.91}, {"member": "at a depth of 3.3 Å (Ga120, which was bonded to four N)", "note": "In HSE06's charge +2 and +1 the passivant isn't bonded to Si293, as it is in the rest. A level between the two sorts moves the passivant, which may have a barrier.", "HSE06": 2.79, "HISS": 3.37, "TASK": 2.26, "r²SCAN": 2.22}, {"member": "at a depth of 5.9 Å (Ga89, which was bonded to four N)", "note": "In HSE06 these two charges are never the lowest together. In HSE06's charge +2 and +1 the passivant isn't bonded to Si293, as it is in the rest. A level between the two sorts moves the passivant, which may have a barrier.", "HSE06": 2.05, "HISS": 2.51, "TASK": 1.48, "r²SCAN": 1.52}], "agreement": {"margin": 0.05, "HISS against HSE06": {"on_each_member's_sign": {"agree": 3, "disagree": 0}, "on_each_pair's_order": {"agree": 3, "disagree": 0}, "mean_difference": 0.48, "mean_absolute_difference_as_percent_of_the_mean_size": 22.6, "mean_absolute_difference_in_changes_between_members_as_percent_of_their_mean_size": 14.2}, "TASK against HSE06": {"on_each_member's_sign": {"agree": 3, "disagree": 0}, "on_each_pair's_order": {"agree": 3, "disagree": 0}, "mean_difference": -0.633, "mean_absolute_difference_as_percent_of_the_mean_size": 29.9, "mean_absolute_difference_in_changes_between_members_as_percent_of_their_mean_size": 21.3}, "r²SCAN against HSE06": {"on_each_member's_sign": {"agree": 3, "disagree": 0}, "on_each_pair's_order": {"agree": 3, "disagree": 0}, "mean_difference": -0.57, "mean_absolute_difference_as_percent_of_the_mean_size": 26.9, "mean_absolute_difference_in_changes_between_members_as_percent_of_their_mean_size": 6.3}}}]}